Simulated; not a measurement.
{"formula": "HfGa4Al", "space_group": "P2_1/m", "property": "electric field gradients and quadrupole couplings", "method": {"name": "r²SCAN", "program": "dft", "known_error": "In our tests on 74 crystals, 83 quadrupole couplings of various elements lay typically 10% from the measured ones, and within 25% four times in five, though small ones can be far off."}, "notes": ["The gradients are for atoms at rest. Vzz is the tensor's principal value of largest size. A coupling is the size of eQVzz/h, for the isotope's tabulated quadrupole moment Q (Stone, IAEA, INDC(NDS)-0833, 2021). A site's number counts its element's sites in the structure's order.", "Spin–orbit coupling is left out, which can move the gradients at and beside Hf. In our tests it moved some heavy elements' by next to nothing, and Bi's in Bi₂Se₃ by over half."], "caution": "Some of these results are doubtful; see the notes after them.", "structure": {"cell": {"a": 5.163, "b": 5.562, "c": 7.354, "beta": 100.34}, "sites": [["Hf", "2e", 0.0853, 0.25, 0.3346], ["Ga", "2a", 0, 0, 0], ["Ga", "2e", 0.5087, 0.25, 0.0419], ["Ga", "4f", 0.3906, 0.0065, 0.6484], ["Al", "2e", 0.8685, 0.25, 0.6795]], "relaxed_in": "r²SCAN", "starting_structure": "a calculated one from the Alexandria database"}, "values": {"sites": {"Hf": {"Vzz_1e21_V_per_m2": -4.91, "asymmetry": 0.63, "isotope": "177Hf", "quadrupole_coupling_size_MHz": 400, "highest_NQR_line_MHz": 82.2}, "Ga1": {"Vzz_1e21_V_per_m2": -13.3, "asymmetry": 0.54, "isotope": "69Ga", "quadrupole_coupling_size_MHz": 54.9, "highest_NQR_line_MHz": 28.7}, "Ga2": {"Vzz_1e21_V_per_m2": 0.67, "asymmetry": 0.8, "isotope": "69Ga", "quadrupole_coupling_size_MHz": 2.75, "highest_NQR_line_MHz": 1.52}, "Ga3": {"Vzz_1e21_V_per_m2": 7.04, "asymmetry": 0.78, "isotope": "69Ga", "quadrupole_coupling_size_MHz": 29.1, "highest_NQR_line_MHz": 16.0}, "Al": {"Vzz_1e21_V_per_m2": 2.81, "asymmetry": 0.97, "isotope": "27Al", "quadrupole_coupling_size_MHz": 9.97, "highest_NQR_line_MHz": 2.65}}}, "ground_state": {"method": "r²SCAN", "program": "dft", "energy_above_hull_meV_per_atom": 121, "magnetic_order": "none"}, "notes_on_the_results": {"notes": ["By Löwdin's projections, Al's p orbital along the axis of Vzz holds 0.54 electrons, and the two across it 0.70 each on average. These counts move charge from anions to cations, so they compare only between sites with like neighbours, and to about 0.03 electron. In our tests an imbalance of under 0.2 electron followed the gradient poorly.", "At Hf, Ga1, Ga2 and Ga3, a coarser mesh of k-points may change the gradient by up to a quarter, or by 0.04 × 10²¹ V/m² where it is small.", "Where the asymmetry is near 1, Vzz's sign and axis say little."]}, "run_times": {"this_property": ["r²SCAN single point with electric field gradients, 2 runs (12 atoms): 12 s (420 k-points) and 30 s (910 k-points) on 16 vCPUs (AMD EPYC).", "r²SCAN single point (12 atoms, 420 k-points): 18 s on 16 vCPUs (AMD EPYC).", "Together these used 16 vCPU-minutes."]}}